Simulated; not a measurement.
{"formula": "Tb2S3", "space_group": "Pnma", "property": "lattice thermal conductivity", "of": {"temperature_K": 300}, "method": {"name": "the phonons' Boltzmann equation with three-phonon, four-phonon and isotope scattering, and wave-like tunnelling between branches, on forces from r²SCAN", "program": "Our DFT code, phono3py 4.13 and FourPhonon 1.3, with our own scripts for the force constants", "known_error": "In our test of r²SCAN near 300 K on 44 crystals that are bonded in three dimensions, it lay typically 13% above single crystals' measured values and 50% above polycrystals', and one in ten was off by a factor of 2."}, "notes": ["The conductivity is a mean over directions, for the perfect lattice as it is at 0 K, whether or not that survives to this temperature.", "The force constants were fitted to the forces in 70 randomly displaced supercells, with Born charges found by perturbation theory in our DFT code with r²SCAN.", "The strongest bonds set the cubic forces' share, which says little of a loosely held atom.", "The carriers' medians are weighted by the heat that each mode carries, and that of the free path needn't be the product of the other two. These medians follow whichever modes still carry the heat, so more scattering can raise them.", "Branches are counted from the lowest at each wavevector.", "The phonons' mesh has 325 wavevectors, and a listed mode's share of the heat is that of all its equivalent wavevectors together. The modes nearest Γ also stand for the longer waves that the mesh misses, so their shares, and those of the lowest frequencies, depend on the mesh.", "Tunnelling between branches is in the conductivity, and is left out of the shares of the heat and of the medians.", "The 4f levels of Tb, which scatter phonons and hold heat in a real crystal, are left out.", "An element's sites are numbered in the order in which the structure lists them.", "Wavevectors q are in the reciprocal axes of the conventional cell.", "Our tests of these vibrations against measurement had no crystal with a partly filled 4f shell in the core.", "The remaining notes are on the crystal's structure and ground state.", "Tb is calculated as trivalent, with its 4f electrons held in the core, so their moment and levels are left out. Its PAW file is pslibrary's, regenerated with an added f projector that was set by agreement with VASP."], "structure": {"cell": {"a": 10.676, "b": 3.886, "c": 10.503}, "sites": [["Tb", "4c", 0.01, 0.25, 0.1866], ["Tb", "4c", 0.1919, 0.25, 0.504], ["S", "4c", 0.1193, 0.25, 0.9444], ["S", "4c", 0.2724, 0.25, 0.1961], ["S", "4c", 0.454, 0.25, 0.8731]], "relaxed_in": "r²SCAN", "starting_structure": "a calculated one from the Materials Project"}, "values": {"conductivity_W_per_m_K": 3.5, "conductivity_by_axis_W_per_m_K": {"a": 2.9, "b": 4.5, "c": 2.9}, "isotopically_pure_conductivity_W_per_m_K": 3.5, "conductivity_in_100_nm_grains_W_per_m_K": 2.5, "conductivity_by_axis_within_one_100_nm_grain_W_per_m_K": {"a": 2.1, "b": 3.3, "c": 2.0}, "frequency_below_which_heat_is_carried_in_100_nm_grains_cm-1": {"50%": 66, "90%": 132}, "percent_of_heat_by_the_lowest_three_branches_in_100_nm_grains": 41, "lattice_thermal_diffusivity_mm2_per_s": 2.0, "isochoric_heat_capacity_MJ_per_m3_K": 1.76, "heat_carriers": {"median_free_path_nm": 27, "median_speed_km_per_s": 2.4, "median_lifetime_ps": 11, "percent_of_heat_capacity_that_carries_half_the_heat": 1.2}, "frequency_below_which_heat_is_carried_cm-1": {"50%": 51, "90%": 117}, "percent_of_heat_by_frequency_cm-1": {"0 to 40": 37, "40 to 60": 20, "60 to 80": 17, "80 to 100": 10, "100 to 120": 7, "120 to 140": 4, "140 to 160": 2, "over 160": 4}, "percent_of_heat_by_branch": {"1": 18, "2": 15, "3": 21, "4": 3, "5": 5, "6": 6, "7 to 60": 32}, "modes_that_carry_the_most_heat": [{"branch": 3, "at": "q = (0, 1/13, 0)", "equivalent_wavevectors": 2, "frequency_cm-1": 34, "speed_km_per_s": 5.0, "lifetime_ps": 52, "percent_of_heat": 4.5}, {"branch": 3, "at": "q = (0, 0, 1/5)", "equivalent_wavevectors": 2, "frequency_cm-1": 27, "speed_km_per_s": 4.1, "lifetime_ps": 64, "percent_of_heat": 3.5}, {"branch": 3, "at": "q = (1/5, 1/13, 0)", "equivalent_wavevectors": 4, "frequency_cm-1": 44, "speed_km_per_s": 4.6, "lifetime_ps": 20, "percent_of_heat": 2.5}, {"branch": 3, "at": "q = (1/5, 0, 0)", "equivalent_wavevectors": 2, "frequency_cm-1": 31, "speed_km_per_s": 4.9, "lifetime_ps": 30, "percent_of_heat": 2.3}, {"branch": 3, "at": "q = (0, 1/13, 1/5)", "equivalent_wavevectors": 4, "frequency_cm-1": 44, "speed_km_per_s": 4.7, "lifetime_ps": 17, "percent_of_heat": 2.1}, {"branch": 1, "at": "q = (0, 1/13, 1/5)", "equivalent_wavevectors": 4, "frequency_cm-1": 23, "speed_km_per_s": 2.4, "lifetime_ps": 55, "percent_of_heat": 1.9}, {"branch": 1, "at": "q = (1/5, 1/13, 1/5)", "equivalent_wavevectors": 8, "frequency_cm-1": 26, "speed_km_per_s": 2.4, "lifetime_ps": 30, "percent_of_heat": 1.7}, {"branch": 2, "at": "q = (1/5, 1/13, 1/5)", "equivalent_wavevectors": 8, "frequency_cm-1": 32, "speed_km_per_s": 2.7, "lifetime_ps": 20, "percent_of_heat": 1.5}], "heat_capacity_weighted_anharmonic_linewidth_percent_of_frequency": 1.8, "cubic_forces_at_classical_thermal_displacements_percent_of_harmonic": 15, "four_phonon_percent_of_heat_carrying_phonons_scattering": 5, "tunnelling_percent_of_conductivity": 6}, "ground_state": {"method": "r²SCAN", "program": "our DFT code", "energy_above_hull_meV_per_atom": 0, "magnetic_order_without_4f_moments": "none"}, "notes_on_the_results": {"notes": ["The conductivity would be 5% higher without four-phonon scattering, and unchanged in the relaxation-time approximation.", "Our own correction for the longest sound waves, which phono3py's mesh samples poorly, gives 13% of the conductivity.", "The grains' walls are taken to scatter every phonon. The conductivity in grains includes 0.20 W/(m K) of tunnelling, which was calculated again with the walls' scattering added to the modes' widths. The values by axis within one grain include tunnelling.", "Tunnelling isn't calculated again for the mean values without four-phonon scattering and with one isotope of each element, but is held at 0.20 W/(m K).", "By the fitted force constants, the lowest optical mode at Γ is 49 cm⁻¹, with 89% of its kinetic energy on Tb (68% on Tb2 and 20% on Tb1) and 11% on S; and the lowest mode of the waves that double the cell, at q = (1/2, 0, 0), is 38 cm⁻¹, moving the atoms mostly along c, with 81% of its kinetic energy on Tb (47% on Tb2 and 34% on Tb1) and 19% on S. Under 40 cm⁻¹ the fit can be off by tens of cm⁻¹, and can hide a weak instability. A mode can be low because its atoms are heavy, so these shares needn't show which atom is held most loosely.", "A separate calculation of its harmonic spectrum, by frozen waves, found no imaginary mode at its own wavevectors.", "The remaining notes are on the crystal's structure and ground state.", "At its size, the gap in r²SCAN is typically 20 to 40% too narrow, by our tests, and can be under half the real one."]}, "run_times": {"this_property": ["Drawing of randomly displaced supercells: 2 s on 4 vCPUs (AMD EPYC).", "Our DFT code, r²SCAN single point, 74 runs: from 12 s (80 atoms, 4 k-points) to 74 s (100 atoms, 18 k-points) on 16 vCPUs (AMD EPYC), summing to 28 min.", "Our DFT code, r²SCAN DFPT permittivity and Born charges with their ground state (20 atoms, 72 k-points, 432-point k-mesh for the field's response in a reduced basis): 5.8 min on 16 vCPUs (AMD EPYC).", "phono3py and FourPhonon, phonon Boltzmann transport with three-phonon scattering and randomly sampled four-phonon processes, after a fit of force constants to given forces (20 atoms, 325 three-phonon q-points): 2.5 min on 16 vCPUs (AMD EPYC).", "Together these used 9.6 vCPU-hours."]}}